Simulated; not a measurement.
{"formula": "Na3Ag2HP4O14", "space_group": "P-1", "property": "electric field gradients and quadrupole couplings", "method": {"name": "r²SCAN", "program": "dft", "known_error": "In our tests on 74 crystals, none a known magnet or with a U, 83 quadrupole couplings lay typically 10% from the measured ones, but small ones can be far off, and in four salts with nearly degenerate d orbitals Fe's Mössbauer splittings were mostly 1.6 to 3 times too large."}, "notes": ["The gradients are for atoms at rest. Vzz is the tensor's principal value of largest size. A coupling is the size of eQVzz/h, for the isotope's tabulated quadrupole moment Q (Stone, IAEA, INDC(NDS)-0833, 2021). A site's number counts its element's sites in the structure's order.", "The gradients are those of the magnetic state, whose order, uneven filling of the orbitals or slight distortion can give a site a gradient or an asymmetry that the structure's symmetry forbids. Where it makes a site's atoms differ, the largest is given. An NQR line leaves out the hyperfine field of that order, which would split it.", "Our tests had no ²H. Where water or a CH₃, NH₃ or NH₄ group turns, a measured coupling is an average, and can be far smaller.", "The remaining notes are on the crystal's structure and ground state.", "r²SCAN can choose the wrong magnetic order, or give one to a crystal that really has none."], "caution": "Some of these results are doubtful; see the notes after them.", "structure": {"cell": {"a": 5.269, "b": 5.324, "c": 12.977, "alpha": 94.72, "beta": 97.23, "gamma": 119.26}, "sites": [["Na", "1a", 0, 0, 0], ["Na", "2i", 0.3413, 0.1805, 0.5315], ["Ag", "2i", 0.2613, 0.052, 0.2676], ["H", "1c", 0, 0.5, 0], ["P", "2i", 0.0567, 0.5639, 0.6427], ["P", "2i", 0.2567, 0.5718, 0.8635], ["O", "2i", 0.021, 0.2284, 0.4044], ["O", "2i", 0.0976, 0.6537, 0.7686], ["O", "2i", 0.1201, 0.2411, 0.846], ["O", "2i", 0.1922, 0.7572, 0.3858], ["O", "2i", 0.1885, 0.6828, 0.9623], ["O", "2i", 0.3553, 0.6016, 0.6235], ["O", "2i", 0.4135, 0.2721, 0.1375]], "relaxed_in": "r²SCAN", "starting_structure": "a calculated one from the Open Quantum Materials Database"}, "values": {"sites": {"Na1": {"Vzz_1e21_V_per_m2": 0.82, "asymmetry": 0.99, "isotope": "23Na", "quadrupole_coupling_size_MHz": 2.06, "highest_NQR_line_MHz": 1.19}, "Na2": {"Vzz_1e21_V_per_m2": -0.6, "asymmetry": 0.79, "Vzz_axis": "towards a neighbouring O", "isotope": "23Na", "quadrupole_coupling_size_MHz": 1.51, "highest_NQR_line_MHz": 0.827}, "Ag": {"Vzz_1e21_V_per_m2": -5.76, "asymmetry": 0.61}, "H": {"Vzz_1e21_V_per_m2": 0.52, "asymmetry": 0.68, "isotope": "2H", "quadrupole_coupling_size_MHz": 0.036, "highest_NQR_line_MHz": 0.033}, "P1": {"Vzz_1e21_V_per_m2": 5.95, "asymmetry": 0.42}, "P2": {"Vzz_1e21_V_per_m2": 5.7, "asymmetry": 0.24}, "O1": {"Vzz_1e21_V_per_m2": 8.02, "asymmetry": 0.08, "isotope": "17O", "quadrupole_coupling_size_MHz": 4.97, "highest_NQR_line_MHz": 1.49}, "O2": {"Vzz_1e21_V_per_m2": 12.6, "asymmetry": 0.49, "isotope": "17O", "quadrupole_coupling_size_MHz": 7.79, "highest_NQR_line_MHz": 2.24}, "O3": {"Vzz_1e21_V_per_m2": 9.27, "asymmetry": 0.82, "isotope": "17O", "quadrupole_coupling_size_MHz": 5.74, "highest_NQR_line_MHz": 1.56}, "O4": {"Vzz_1e21_V_per_m2": 9.03, "asymmetry": 0.59, "isotope": "17O", "quadrupole_coupling_size_MHz": 5.59, "highest_NQR_line_MHz": 1.58}, "O5": {"Vzz_1e21_V_per_m2": 9.4, "asymmetry": 0.42, "isotope": "17O", "quadrupole_coupling_size_MHz": 5.82, "highest_NQR_line_MHz": 1.69}, "O6": {"Vzz_1e21_V_per_m2": 8.45, "asymmetry": 0.87, "isotope": "17O", "quadrupole_coupling_size_MHz": 5.23, "highest_NQR_line_MHz": 1.41}, "O7": {"Vzz_1e21_V_per_m2": 9.1, "asymmetry": 0.87, "isotope": "17O", "quadrupole_coupling_size_MHz": 5.63, "highest_NQR_line_MHz": 1.52}}}, "ground_state": {"method": "r²SCAN", "program": "dft", "energy_above_hull_meV_per_atom": 12, "magnetic_order": "antiferromagnetic"}, "notes_on_the_results": {"notes": ["Where the asymmetry is near 1, Vzz's sign and axis say little.", "The remaining notes are on the crystal's structure and ground state.", "Without a U, the gap in r²SCAN of a compound with moments on an open d shell can be several times too narrow."]}, "run_times": {"this_property": ["r²SCAN single point with electric field gradients (48 atoms, 84 k-points, spin-polarised): 74 s on 16 vCPUs (Intel Xeon)."]}}